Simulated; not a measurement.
{"formula": "Yb3SbIBr2", "space_group": "P4/mmm", "property": "Bader charges", "method": {"name": "r²SCAN+rVV10, with Bader's analysis of the density", "program": "our DFT code", "known_error": "In our tests on over 100 crystals, our DFT code's and VASP's mean charges of an element differed by 0.01 e in the median, and by about 0.3 e at most, in perchlorates, where our DFT code's match a calculation with all the electrons."}, "notes": ["A Bader charge is not an oxidation state: in a salt it's usually smaller, and in an alloy it also counts how the atoms share the space.", "Our own script averages the atoms' charges, and gives any maximum of the density on a bond between two like atoms of a non-metal or metalloid to those atoms.", "Electrons between the atoms, as in an electride, count as an atom's unless the density has a maximum there.", "The values leave out spin–orbit coupling.", "The remaining notes are on the crystal's structure and ground state.", "r²SCAN binds trivalent Yb too weakly, by about 0.6 eV for each Yb atom beyond its usual error, and divalent YbCl₂ by 0.4, in our tests against measurement."], "caution": "The crystal's structure or ground state is in some doubt; see the notes after the results.", "structure": {"cell": {"a": 6.124, "c": 5.974}, "sites": [["Yb", "1a", 0, 0, 0], ["Yb", "2e", 0, 0.5, 0.5], ["Sb", "1b", 0, 0, 0.5], ["I", "1d", 0.5, 0.5, 0.5], ["Br", "2f", 0, 0.5, 0]], "relaxed_in": "r²SCAN+rVV10", "starting_structure": "a calculated one from the Open Quantum Materials Database"}, "values": {"mean_charges_e": {"Yb": 1.44, "Sb": -1.87, "I": -0.8, "Br": -0.84}, "mean_basin_volumes_Å3": {"Yb": 17.9, "Sb": 45.3, "I": 46.0, "Br": 38.8}}, "ground_state": {"method": "r²SCAN+rVV10", "program": "our DFT code", "energy_above_hull_meV_per_atom": 27, "magnetic_order": "none"}, "notes_on_the_results": {"notes": ["The remaining notes are on the crystal's structure and ground state.", "r²SCAN puts ytterbium's filled 4f states too high, which often closes a gap. In that functional the crystal's electrons nearly fill whole bands, so the real one may well be a semiconductor.", "Spin–orbit coupling takes the ground state's density of states at the Fermi level from 0.10 to 5.33 per eV per atom. So large a change may come from a sharp peak, and is then unreliable."]}, "run_times": {"this_property": ["Our DFT code, r²SCAN+rVV10 single point with Bader charges (7 atoms, 384 k-points): 47 s on 4 vCPUs (Intel Xeon)."]}}